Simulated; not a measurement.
{"formula": "CsGeSbTe3", "space_group": "P2_1/m", "property": "relaxed structure and formation energy", "method": {"name": "r²SCAN+rVV10", "program": "dft"}, "notes": ["A learned potential took the relaxation's first steps, and DFT finished it. No distortion of lower symmetry was looked for, except any that an order of spins or orbitals brings, so the crystal may be unstable against one.", "The values with spin–orbit coupling rest on a further run, with no atom moved. All the others leave it out.", "The hull is built from a list of measured and predicted phases of these elements, in the same method. Most of those were relaxed by a learned potential and then loosely by DFT, which in a few left the potential's cell as it was.", "A label such as Te1 counts that element's sites, in the structure's order.", "Our list of phases has no other structure of this formula, so none was compared.", "Without spin–orbit coupling, a narrow gap in r²SCAN+rVV10 of a compound of Sb, Te, Hg or Tl can be too wide as well as too narrow."], "values": {"formation_energy_eV_per_atom": -0.447, "energy_above_hull_meV_per_atom": 18, "cohesive_energy_eV_per_atom": 2.97, "band_gap_eV": 0.74, "gap_is_direct": false, "least_direct_gap_eV": 1.05, "density_g_per_cm3": 5.18, "volume_Å3_per_atom": 37.91, "magnetic_order": "none", "formation_energy_with_spin_orbit_eV_per_atom": -0.439, "band_gap_with_spin_orbit_eV": 0.67, "least_direct_gap_with_spin_orbit_eV": 0.89, "dimensions_of_bonding": 3, "is_polar": false, "nearest_neighbours_Å": {"Ge–Te": 2.68, "Sb–Te": 2.97, "Cs–Ge": 3.82}, "neighbours": {"Cs": "1 Ge at 3.82 Å, 7 Te at 3.83 to 3.91 Å and 2 Cs at 4.26 Å", "Ge": "3 Te (1 at 2.68 and 2 at 2.85 Å), 2 Ge at 2.96 Å and 1 Cs at 3.82 Å", "Sb": "6 Te at 2.97 to 3.12 Å [SbTe₆ octahedron]", "Te1": "3 Sb (1 at 2.97 and 2 at 3.05 Å) and 2 Cs at 3.84 Å", "Te2": "1 Ge at 2.68 Å, 2 Sb at 3.06 Å and 2 Cs at 3.83 Å", "Te3": "2 Ge at 2.85 Å, 1 Sb at 3.12 Å and 3 Cs (1 at 3.89 and 2 at 3.91 Å)"}, "lowest_mixture_of_other_formulas": [{"formula": "CsSb4Te6", "space_group": "C2/m", "share_of_atoms": 0.458, "formation_energy_eV_per_atom": -0.322, "structure_is_by_analogy": true}, {"formula": "Cs2GeTe4", "space_group": "Pnma", "share_of_atoms": 0.438, "formation_energy_eV_per_atom": -0.727, "structure_is_from": "the Materials Project"}, {"formula": "Ge", "share_of_atoms": 0.104}], "energy_above_that_mixture_meV_per_atom": 18}, "structure": {"cell": {"a": 9.611, "b": 4.256, "c": 12.07, "beta": 112.88}, "sites": [["Cs", "2e", 0.05, 0.25, 0.2839], ["Ge", "2e", 0.433, 0.25, 0.5488], ["Sb", "2e", 0.5259, 0.25, 0.156], ["Te", "2e", 0.291, 0.25, 0.9079], ["Te", "2e", 0.6507, 0.25, 0.7706], ["Te", "2e", 0.7489, 0.25, 0.4255]], "relaxed_in": "r²SCAN+rVV10", "before_relaxation": {"source": "a calculated one from the Alexandria database", "space_group": "P2_1/m", "cell": {"a": 9.836, "b": 4.324, "c": 12.314, "beta": 113.25}, "sites": [["Cs", "2e", 0.0484, 0.25, 0.2871], ["Ge", "2e", 0.4384, 0.25, 0.553], ["Sb", "2e", 0.5202, 0.25, 0.1545], ["Te", "2e", 0.2969, 0.25, 0.9028], ["Te", "2e", 0.6552, 0.25, 0.7742], ["Te", "2e", 0.7396, 0.25, 0.421]]}}, "notes_on_the_results": {"notes": ["Through its 3 Te, Ge shares edges with 2 Sb, and corners with 2 Ge (Ge–Te–Ge 97°). Through its 6 Te, Sb shares edges with 2 Ge and 4 Sb. That count leaves out Cs.", "The formation energy is relative to bcc Cs, diamond Ge, rhombohedral Sb and trigonal Te.", "No moments survive from a start with parallel spins.", "The band gap is indirect, from a point near k = (0.09, 0.17, −0.5) to a point near k = (0, 0, 0.22). At their nearest, the two edges' k-points lie 0.29 Å⁻¹ apart. The least direct gap lies at a point near k = (0.01, 0, 0.11). Here k is in the reciprocal axes of the conventional cell."], "on_the_method": {"known_error": "On compounds with a large volume per atom in our tests, it missed measured formation enthalpies by 0.06 eV per atom and volumes by 1.7% on average. Its competing phases and elements may have used any of our builds. Put on one zero, their energies agreed within 0.13 meV per atom in nine of ten, but about one magnetic run in fifty ended in another state."}}, "run_times": {"relaxation_and_ground_state": ["The learned potential PET-MAD, first guess at the structure, which DFT may not use (12 atoms): 14 s on 4 vCPUs (AMD EPYC).", "r²SCAN+rVV10 single point, 2 runs (12 atoms): 21 s (18 k-points, spin-polarised) and 22 s (30 k-points) on 4 vCPUs (Intel Xeon).", "r²SCAN+rVV10 relaxation, 2 runs (12 atoms): 19 s (96 k-points, 4 steps) and 28 s (48 k-points, 9 steps) on 16 vCPUs (Intel Xeon).", "r²SCAN+rVV10 single point with band energies, 4 runs (12 atoms, 60 k-points): from 9 s (bands at 10 k-points) to 22 s (bands at 116 k-points) on 16 vCPUs (Intel Xeon), summing to 65 s.", "r²SCAN+rVV10+SOC single point with band energies (12 atoms, 30 k-points, bands at 16 k-points): 29 s on 16 vCPUs (Intel Xeon).", "Together these used 41 vCPU-minutes."]}}